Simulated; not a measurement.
{"formula": "Na3Li(SO4)2·6H2O", "space_group": "R3c", "property": "the elastic constants, and the bulk, shear and Young's moduli", "method": {"name": "small strains, starting from the crystal as relaxed in r²SCAN+D4", "program": "our DFT code", "run_in": "r²SCAN+D4", "as_run": ["Our DFT code strained the relaxed crystal, in r²SCAN+D4."], "in_general": "The cell is strained slightly along each independent direction, its atoms are relaxed, and the elastic constants are read from the stresses, in the ground state's own method and magnetic order. The moduli are Hill's means for a dense polycrystal at 0 K. They say how a perfect crystal gives at first, and nothing of when it yields or breaks. Our DFT code, VASP or ABINIT gives the forces and stresses, and our own scripts fit the constants to them. Outside our DFT code they also relax the atoms, and they correct VASP's stress for its cutoff."}, "notes": ["Our DFT code strained the relaxed crystal, in r²SCAN+D4."], "values": {"bulk_modulus_in_GPa": 35, "shear_modulus_in_GPa": 16, "Young's_modulus_in_GPa": 43}, "structure": {"cell": {"a": 8.333, "c": 29.886}, "sites": [["Na", "18b", 0.0304, 0.2626, 0], ["Li", "6a", 0, 0, 0.261], ["H", "18b", 0.004, 0.3292, 0.8745], ["H", "18b", 0.0372, 0.4384, 0.4593], ["H", "18b", 0.0992, 0.3399, 0.4248], ["H", "18b", 0.1487, 0.456, 0.2399], ["S", "6a", 0, 0, 0.1493], ["S", "6a", 0, 0, 0.3983], ["O", "6a", 0, 0, 0.198], ["O", "6a", 0, 0, 0.4479], ["O", "18b", 0.061, 0.1899, 0.3813], ["O", "18b", 0.1216, 0.4263, 0.2081], ["O", "18b", 0.1439, 0.428, 0.4499], ["O", "18b", 0.1833, 0.4861, 0.2985]], "relaxed_in": "r²SCAN+D4", "starting_structure": "a calculated one from the Open Quantum Materials Database"}, "notes_on_the_results": {"notes": ["Elastic constants in GPa (atoms relaxed under strains of about 1%, x along a and y in the plane of a and b): C₁₁ = 59.3, C₁₂ = 24.6, C₁₃ = 22.7, C₃₃ = 60.6, C₄₄ = 15.0, C₁₄ = −2.7.", "A polycrystal, by Hill's mean: bulk modulus 35.5 GPa, shear modulus 16.5 GPa, Young's modulus 42.8 GPa, Poisson's ratio 0.30.", "A scan of these strained cells with the program dftd4 found no sharp step in D4."]}, "run_times": {"this_calculation": ["Our DFT code, r²SCAN+D4 relaxation in a fixed cell for the elastic constants, 5 runs (64 atoms, 36 k-points): from 19 s (5 steps) to 99 s (6 steps) on 16 vCPUs, summing to 5.0 min.", "dftd4, D4 dispersion coefficients under strain (64 atoms): 2 s on 4 vCPUs (Intel Xeon).", "Together these used 81 vCPU-minutes."]}}